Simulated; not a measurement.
{"formula": "MgCd3Te4", "space_group": "P-43m", "property": "infrared spectrum", "method": {"name": "r²SCAN+rVV10, from the harmonic vibrations at Γ and the Born charges, with the response to a field in r²SCAN", "program": "dft", "known_error": "In our tests of r²SCAN on 200 measured infrared and Raman lines of 41 crystals, half of the frequencies were within 1.6% and nine in ten within 7%, soft ones worst, but no intensity was compared with a measurement."}, "notes": ["By symmetry, the optical modes are A1 + E, seen in Raman spectra alone; 4T2, seen in both Raman and infrared spectra; and 2T1, seen in neither.", "The lines are at their harmonic, transverse frequencies. Stability away from Γ wasn't calculated. Intensities are areas, averaged over directions and for a mole of the formula as it's written. A relative one has the largest as 100, and is null where symmetry forbids the line. Only the main shares of the kinetic energy are given. A line with no motion named may still stretch bonds.", "The values leave out spin–orbit coupling.", "The remaining notes are on the crystal's structure and ground state.", "The gap in r²SCAN+rVV10 is typically 20 to 30% too narrow, by our tests.", "With spin–orbit coupling a gap in r²SCAN+rVV10 is usually too narrow, so it needn't be nearer the real one than the gap without."], "caution": "Some of these results are doubtful; see the notes after them.", "structure": {"cell": {"a": 6.496}, "sites": [["Mg", "1a", 0, 0, 0], ["Cd", "3c", 0, 0.5, 0.5], ["Te", "4e", 0.2472, 0.2472, 0.2472]], "relaxed_in": "r²SCAN+rVV10", "starting_structure": "an ordered model of a disordered alloy, made by putting other elements into a structure from the Materials Project or the Crystallography Open Database and relaxing it with the learned potential PET-OMat"}, "values": {"infrared_active_lines": 4, "strongest_line_cm-1": 252, "its_intensity_km_per_mol": 541, "total_intensity_km_per_mol": 1222, "highest_polar_longitudinal_frequency_cm-1": 263, "lines": [{"frequency_cm-1": 33, "symmetry": "T1", "relative_intensity": null, "raman_active": false, "kinetic_energy": "Cd 60%, Te 40%"}, {"frequency_cm-1": 42, "symmetry": "T2", "relative_intensity": 0, "raman_active": true, "kinetic_energy": "Te 56%, Cd 36%"}, {"frequency_cm-1": 127, "symmetry": "A1", "relative_intensity": null, "raman_active": true, "kinetic_energy": "Te 100%"}, {"frequency_cm-1": 129, "symmetry": "E", "relative_intensity": null, "raman_active": true, "kinetic_energy": "Te 100%"}, {"frequency_cm-1": 136, "symmetry": "T2", "relative_intensity": 35, "raman_active": true, "kinetic_energy": "Cd 79%, Te 21%", "motion": "stretches Cd–Te"}, {"frequency_cm-1": 142, "symmetry": "T2", "relative_intensity": 91, "raman_active": true, "kinetic_energy": "Te 54%, Cd 46%", "motion": "stretches Cd–Te"}, {"frequency_cm-1": 148, "symmetry": "T1", "relative_intensity": null, "raman_active": false, "kinetic_energy": "Te 60%, Cd 40%", "motion": "stretches Cd–Te"}, {"frequency_cm-1": 252, "symmetry": "T2", "relative_intensity": 100, "raman_active": true, "kinetic_energy": "Mg 88%", "motion": "stretches Mg–Te"}]}, "ground_state": {"method": "r²SCAN+rVV10", "program": "dft", "energy_above_hull_meV_per_atom": 2, "magnetic_order": "none"}, "notes_on_the_results": {"notes": ["The second strongest line, at 142 cm⁻¹, is 91% as strong as the strongest, so a small error could make them change places.", "The Born charges, as means over directions and each element's atoms, are 1.90 for Mg, 2.19 for Cd and −2.12 for Te. A flat surface's strongest phonon polariton, at which the permittivity is −1, lies at 261 cm⁻¹."]}, "run_times": {"this_property": ["r²SCAN+rVV10 finite-difference Γ-point phonons with their ground state (8 atoms, 54 k-points): 17 s on 16 vCPUs (AMD EPYC).", "r²SCAN DFPT permittivity and Born charges with their ground state (8 atoms, 54 k-points, 54-point k-mesh for the density and further k-points of its own for the field's response): 72 s on 4 vCPUs (AMD EPYC).", "Together these used 9.3 vCPU-minutes."]}}